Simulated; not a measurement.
{"formula": "FeIrAl2", "space_group": "P4/mmm", "property": "Bader charges", "method": {"name": "r²SCAN, with Bader's analysis of the density", "program": "our DFT code", "known_error": "In our tests on over 100 crystals, our DFT code's and VASP's mean charges of an element differed by 0.01 e in the median, and by about 0.3 e at most, in perchlorates, where our DFT code's match a calculation with all the electrons."}, "notes": ["A Bader charge is not an oxidation state: in a salt it's usually smaller, and in an alloy it also counts how the atoms share the space.", "Our own script averages the atoms' charges, and gives any maximum of the density on a bond between two like atoms of a non-metal or metalloid to those atoms.", "Electrons between the atoms, as in an electride, count as an atom's unless the density has a maximum there.", "The values leave out spin–orbit coupling.", "The remaining notes are on the crystal's structure and ground state.", "r²SCAN puts the magnetic metals Cr, Fe and Co too low in energy beside many of their compounds, so one that has been made can seem unstable, most of all where that element is among its competing phases.", "r²SCAN can give a metal moments that are too large, or that the real one lacks, and can choose the wrong order."], "caution": "The crystal's structure or ground state is in some doubt; see the notes after the results.", "structure": {"cell": {"a": 2.892, "c": 6.258}, "sites": [["Fe", "1a", 0, 0, 0], ["Ir", "1b", 0, 0, 0.5], ["Al", "2h", 0.5, 0.5, 0.2498]], "relaxed_in": "r²SCAN", "starting_structure": "a calculated one from the Alexandria database"}, "values": {"mean_charges_e": {"Fe": -1.23, "Ir": -2.58, "Al": 1.9}, "mean_basin_volumes_Å3": {"Fe": 17.3, "Ir": 23.5, "Al": 5.8}}, "ground_state": {"method": "r²SCAN", "program": "our DFT code", "energy_above_hull_meV_per_atom": 61, "magnetic_order": "antiferromagnetic"}, "notes_on_the_results": {"notes": ["The remaining notes are on the crystal's structure and ground state.", "Another structure of this formula, one from the Materials Project in space group Fm-3m, lies 21 meV per atom below the crystal."]}, "run_times": {"this_property": ["Our DFT code, r²SCAN single point with Bader charges (8 atoms, 810 k-points, spin-polarised): 48 s on 4 vCPUs (AMD EPYC)."]}}